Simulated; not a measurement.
{"formula": "La3RhSn2", "space_group": "Pnma", "property": "Mössbauer parameters", "of": {"nucleus": "119Sn"}, "method": {"name": "r²SCAN", "program": "dft", "known_error": "In our tests its isomer shifts missed 27 measured ones by 0.12 mm/s on average, and its splittings were typically a quarter off, and too large for tin(II)."}, "notes": ["The parameters are for atoms at rest. Velocities are for the γ ray of 23.87 keV. The splitting has the sign of eQVzz, for the excited level's tabulated quadrupole moment Q of −132 mb (Stone, IAEA, INDC(NDS)-0833, 2021). A site's number counts its element's sites in the structure's order.", "The isomer shift is against CaSnO₃ or SnO₂, from the density at the nucleus by a straight line that is fitted to the measured shifts of 27 sites. How well it ranks similar crystals hasn't been tested.", "Spin–orbit coupling is left out, which can move the gradients at and beside Sn. In our tests it moved some heavy elements' by next to nothing, and Bi's in Bi₂Se₃ by over half.", "Where the asymmetry is near 1, the signs and Vzz's axis say little."], "caution": "The crystal's structure or ground state is in some doubt; see the notes after the results.", "values": {"sites": {"Sn1": {"isomer_shift_mm_per_s": 1.85, "quadrupole_splitting_mm_per_s": 0.58, "Vzz_1e21_V_per_m2": -6.21, "asymmetry": 0.93, "Vzz_axis": "along b"}, "Sn2": {"isomer_shift_mm_per_s": 1.87, "quadrupole_splitting_mm_per_s": -0.48, "Vzz_1e21_V_per_m2": 5.59, "asymmetry": 0.46, "Vzz_axis": "along b"}}, "mean_isomer_shift_mm_per_s": 1.86}, "structure": {"cell": {"a": 12.971, "b": 4.693, "c": 11.86}, "sites": [["La", "4c", 0.0567, 0.25, 0.1256], ["La", "4c", 0.2385, 0.25, 0.7956], ["La", "4c", 0.3823, 0.25, 0.0477], ["Rh", "4c", 0.1209, 0.25, 0.3567], ["Sn", "4c", 0.3005, 0.25, 0.4953], ["Sn", "4c", 0.4949, 0.25, 0.8056]], "relaxed_in": "r²SCAN", "starting_structure": "a calculated one from the Alexandria database"}, "ground_state": {"method": "r²SCAN", "program": "dft", "energy_above_hull_meV_per_atom": 0, "magnetic_order": "none"}, "notes_on_the_results": {"notes": ["By Löwdin's projections, Sn1's valence shell holds 1.40 s and 3.18 p electrons, of which the p orbital along the axis of Vzz holds 1.09 electrons, and the two across it 1.05 each on average; Sn2's valence shell holds 1.36 s and 3.10 p electrons, of which the p orbital along the axis of Vzz holds 0.98 electrons, and the two across it 1.06 each on average. These counts move charge from anions to cations, so they compare only between sites with like neighbours, and to about 0.03 electron. In our tests an imbalance of under 0.2 electron followed the gradient poorly. In a few test crystals an s electron was worth about +3.6 mm/s of shift, and a p electron −0.4.", "The remaining notes are on the crystal's structure and ground state.", "The ground state's bands, in r²SCAN, touch or overlap only slightly, and that functional can close a real gap."]}, "run_times": {"this_property": ["r²SCAN single point with electric field gradients, 2 runs (24 atoms): 20 s (126 k-points) and 60 s (264 k-points) on 16 vCPUs.", "r²SCAN single point (24 atoms, 126 k-points): 45 s on 16 vCPUs (AMD EPYC).", "Together these used 33 vCPU-minutes."]}}